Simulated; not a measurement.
{"step": "CH3C(C)CH2* → CH3C(C)CH* + H*", "face": "Ni(111)", "about": "Part of a network of reactions for the thermal atomic layer deposition of Ni on itself. The slab was cut from the crystal at rev-vdW-DF2's lattice (a = 3.497 Å), and is 6.1 Å thick, with its lowest 50% of atoms held. It's a magnet in rev-vdW-DF2, with up to 0.7 μB on an atom, and the learned potentials that proposed its structures take no spin. In rev-vdW-DF2's tests of this slab with Cl, CO and an adatom, a finer k-mesh than the energies' moved an energy of adsorption by up to 0.01 eV (0.8%), a wider cell (where the site was the same) by 0.007 eV (0.4%), and more held layers by 0.01 eV (0.6%), where the percentages are of those energies' mean size. r²SCAN+rVV10 makes the clean slab a stronger magnet than rev-vdW-DF2 does (0.81 μB an atom against 0.65), and can stand apart on it: counted from CH₄ and H₂, it puts a C atom 0.48 eV higher, against at most 0.13 on the pure metals without spin.", "method": "Plane-wave PAW DFT in our DFT code. rev-vdW-DF2 made the structures and vibrations, from starts that learned potentials proposed, and r²SCAN+rVV10, optB88-vdW and RPBE are single points on those structures. optB88-vdW is close kin to rev-vdW-DF2, so their agreement shows little, and RPBE has no dispersion, so it binds large fragments too weakly. A star marks what is adsorbed. Each fragment is alone in its cell on a clean face, where a film that grows is crowded and rough. Energies are electronic, with no zero-point energy unless they say so. The slab is Ni64, with its lowest 32 atoms held, in a cell of 0.85 nm² by 22.5 Å, with a dipole correction. Its k-mesh is 2×2 shifted for structures and 3×3 shifted for energies, which are extrapolated from a Gaussian smearing of 0.2 eV. Each energy had a search for lower electronic states. rev-vdW-DF2's also tested for a magnet, and the other methods have spin only where it found one. Wavenumbers are with the slab held still, so by the reduced mass the stretch of a bond to one of its atoms is too low, by up to about half where that atom is much the lighter. Reactants and products are each at their lowest found, and apart, from runs that aren't among those timed here. Atoms count as bonded within 1.22 times the sum of their covalent radii plus 0.1 Å, and hollows of different stacking aren't told apart.", "search": "The learned potential PET-MAD began 18 scans and 40 guesses with the bonds half made, and refined the lowest, which it also tried at 24 other places. Another learned potential climbed from 32 copies of the lowest tops. DFT tried 2 of the lowest paths, and a lower one may exist. Moves between sites and conformers are taken to be faster than the step. One calculator jumped between all these structures, which is the likely cause of any warning on its trajectory's energy.", "known_errors": ["Against 15 barriers of small molecules on Ru, Rh, Ir and NiAl, derived from measurements (three are those of functionals that match molecular beams, one of them RPBE), the mean absolute error was 0.41 eV (46% of the mean size) in rev-vdW-DF2, 0.50 (55%) in r²SCAN+rVV10, 0.35 (39%) in optB88-vdW and 0.16 (18%) in RPBE. On average rev-vdW-DF2 put the 7 from the gas 0.56 eV (77%) too low, the 5 splittings on the surface 0.29 eV (31%) too low and the 3 recombinations 0.28 eV (22%) too high. In rev-vdW-DF2, 29 differences between them of over 0.2 eV (0.87 on average) were 58% off, and 86% had the right sign. So rev-vdW-DF2 missed our pass mark (0.2 eV and 25%, with differences under 50% off and 85% right in sign). RPBE met it. Trends between faces are barely tested. No measured case had a halogen, a precursor or a large ligand, or was on Mo or a silicide.", "A random 162 steps were searched again on PET-MAD alone, about three times as hard and from another seed. In rev-vdW-DF2 its top was over 0.1 eV lower (about 14% of a typical barrier) in 24, and that much higher in 11. Only 10 of the lower ones were converged saddles that lead to the products, and those were at most 0.5 eV lower.", "As a test of the program alone, VASP made r²SCAN+rVV10 single points on the same structures for 1099 steps of smaller fragments without spin. Its barriers differed from our DFT code's by a mean 0.004 eV (0.6% of their mean size), and by at most 0.03."], "outcome": "The top is a saddle that was converged on DFT's forces, with a negative curvature along its mode. DFT relaxations from its two sides gave the structures before and after it. Those could stop at 0.05 eV/Å, so either may be a shelf and no true minimum.", "top_above_the_reactants_eV": {"rev-vdW-DF2": 0.51, "r²SCAN+rVV10": 0.57, "optB88-vdW": 0.56, "RPBE": 0.56, "range": "0.06 eV, 11% of their mean size (0.06 eV without RPBE)"}, "reaction_energy_eV": {"rev-vdW-DF2": -0.08, "r²SCAN+rVV10": 0.01, "optB88-vdW": -0.05, "RPBE": -0.03, "range": "0.09 eV, of values near zero (0.09 eV without RPBE)", "signs": "too near zero to tell"}, "rates": {"about": "By transition-state theory, at kT/h over the highest in free energy of the top and the two sides, with no tunnelling, diffusion or count of equivalent paths. Where two fragments meet, a constant is per site, and is to be multiplied by both coverages. The adsorbate's atoms vibrate harmonically on a rigid slab, with imaginary modes and those under 50 cm⁻¹ raised to that, which understates the entropy of what is loosely bound.", "°C": [200, 300, 400], "forward": {"rev-vdW-DF2_zero_point_change_to_the_top_eV": -0.14, "rev-vdW-DF2_prefactor_over_the_top_at_300_°C_per_s": "1.1e+13", "log10_rate_constant_per_s": {"rev-vdW-DF2": [9.0, 9.7, 10.3], "r²SCAN+rVV10": [8.3, 9.2, 9.8], "optB88-vdW": [8.4, 9.3, 9.9], "RPBE": [8.4, 9.3, 9.9], "range": [0.7, 0.5, 0.5], "range_without_RPBE": [0.7, 0.5, 0.5]}}, "backward": {"rev-vdW-DF2_zero_point_change_to_the_top_eV": -0.02, "rev-vdW-DF2_prefactor_over_the_top_at_300_°C_per_s": "1.2e+13", "log10_rate_constant_per_s": {"rev-vdW-DF2": [6.9, 8.0, 8.8], "r²SCAN+rVV10": [7.2, 8.3, 9.1], "optB88-vdW": [6.7, 7.9, 8.7], "RPBE": [6.9, 8.1, 8.9], "range": [0.5, 0.4, 0.4], "range_without_RPBE": [0.5, 0.4, 0.4]}}}, "in_rev-vdW-DF2": {"apart": {"CH3C(C)CH2*": "C to 3 Ni; C to 1 Ni; C to 2 Ni", "CH3C(C)CH*": "C to 3 Ni (×2); C to 1 Ni", "H*": "H to 3 Ni"}, "along_the_path": {"before": {"eV_against_the_top_on_the_structures_mesh": -0.51, "parting_C3–H4_Å": 1.13, "bonded": "C to 3 Ni; C to 1 Ni; C to 2 Ni"}, "top": {"eV_against_the_top_on_the_structures_mesh": 0.0, "parting_C3–H4_Å": 1.7, "bonded": "C to 3 Ni (×2); C to 1 Ni; H to 1 Ni"}, "after": {"eV_against_the_top_on_the_structures_mesh": -0.57, "parting_C3–H4_Å": 2.85, "bonded": "C to 3 Ni (×2); C to 1 Ni; H to 3 Ni"}}, "at_the_top": {"bonds_to_the_slab_Å": {"C1–Ni(s)": [1.82, 1.82, 1.94], "C2–Ni(s)": [2.06], "C3–Ni(s)": [1.9, 2.12, 2.29], "H4–Ni(s)": [1.5]}, "own_bonds_Å": {"C1–C2": 1.42, "C2–C3": 1.45, "C3–H5": 1.1, "C2–C6": 1.5, "C6–H7": 1.1, "C6–H8": 1.1, "C6–H9": 1.1}, "bader_charge_e": -0.65, "bader_charges_e": {"C1": -0.44, "C2": -0.04, "C3": -0.3, "H4": -0.04, "H5": 0.06, "C6": 0.03, "H7": 0.02, "H8": 0.03, "H9": 0.02}, "work_function_eV": {"clean": 5.33, "with_it": 4.55}, "d_band_centre_of_the_bonded_atoms_when_clean_eV": -1.46, "moment_of_the_cell_μB": {"clean": 41.45, "with_it": 39.21}, "largest_move_of_a_slab_atom_Å": 0.13, "wavenumbers_cm-1": "852i 113 139 168 198 282 331 376 455 520 576 614 783 884 973 1002 1076 1222 1323 1349 1423 1428 1836 2932 2933 2996 3024", "structure_Å": "C1 0.00 0.00 1.19; C2 -0.83 0.79 2.04; C3 -1.02 2.14 1.57; H4 0.50 2.88 1.48; H5 -1.63 2.78 2.24; C6 -1.51 0.24 3.26; H7 -0.88 0.42 4.15; H8 -1.67 -0.85 3.16; H9 -2.48 0.73 3.42; Ni(s) -1.42 0.70 0.07; Ni(s) -0.06 -1.48 0.12; Ni(s) 1.23 0.66 0.01; Ni(s) -2.57 2.86 0.05; Ni(s) -0.07 2.87 0.10"}}, "run_times": ["a search for a fragment's poses with the learned potential PET-MAD (73 atoms): 324 s on 16 vCPUs (AMD EPYC).", "a search for a step's saddles with the learned potential PET-MAD (73 atoms): 1,140 s on 16 vCPUs (AMD EPYC).", "rev-vdW-DF2 search for a saddle and its ends in our DFT code, with the learned potential PET-MAD choosing the steps (73 atoms): 2,096 s on 16 vCPUs (Intel Xeon).", "rev-vdW-DF2 relaxation of a slab in our DFT code (64 atoms): 78 s on 16 vCPUs (AMD EPYC).", "rev-vdW-DF2 single point on a slab in our DFT code, with a search for lower electronic states, 3 runs (64 to 73 atoms): 141 to 168 s each on 16 vCPUs (AMD EPYC, Intel Xeon).", "r²SCAN+rVV10 single point on a slab in our DFT code, with a search for lower electronic states, 2 runs (64 to 73 atoms): 550 to 562 s each on 16 vCPUs (AMD EPYC, Intel Xeon).", "optB88-vdW single point on a slab in our DFT code, with a search for lower electronic states, 2 runs (64 to 73 atoms): 158 to 180 s each on 16 vCPUs (AMD EPYC).", "RPBE single point on a slab in our DFT code, with a search for lower electronic states, 2 runs (64 to 73 atoms): 172 to 316 s each on 16 vCPUs (Intel Xeon).", "searches for saddles and their ends with a learned potential, and not DFT (73 atoms): 17 s on one shared H100.", "rev-vdW-DF2 force constants of an adsorbate by finite differences in our DFT code, 2 runs (73 atoms): 741 to 1,029 s each on 16 vCPUs (AMD EPYC, Intel Xeon)."]}